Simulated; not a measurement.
{"formula": "MgSnO3", "space_group": "R3c", "property": "elastic stiffness", "method": {"name": "r²SCAN, from the stresses under strains of about 1% with the atoms relaxed, at 0 K", "program": "dft", "known_error": "In our tests of r²SCAN on semiconductors and insulators without moments, the bulk modulus was typically 6% from the measured one (167 crystals), and the shear modulus 4%, mostly too high (57)."}, "notes": ["The constants are the independent ones, in Voigt's notation, with x along a and y in the plane of a and b.", "The first three moduli are a polycrystal's, as Hill's means of Reuss's and Voigt's bounds, and they give the sound speeds and the Debye temperature. The hydrostatic bulk modulus is a single crystal's, in the limit of zero pressure. The minimum conductivity is Cahill's estimate of what vibrations alone would carry in the same solid fully disordered, at high temperature, and isn't the crystal's.", "An elastically stable crystal can still have unstable vibrations.", "The values leave out spin–orbit coupling.", "The remaining notes are on the crystal's structure and ground state.", "The gap in r²SCAN is typically 20 to 30% too narrow, by our tests."], "structure": {"cell": {"a": 5.239, "c": 14.04}, "sites": [["Mg", "6a", 0, 0, 0], ["Sn", "6a", 0, 0, 0.209], ["O", "18b", 0.0355, 0.3634, 0.2741]], "relaxed_in": "r²SCAN", "starting_structure": "a calculated one from the Alexandria database"}, "values": {"bulk_modulus_GPa": 175, "shear_modulus_GPa": 98.9, "young_modulus_GPa": 250, "poisson_ratio": 0.26, "elastically_stable": true, "elastic_constants_GPa": {"C11": 314, "C12": 120, "C13": 106, "C33": 287, "C44": 102, "C14": 2.5}, "density_g_per_cm3": 5.7, "hydrostatic_bulk_modulus_GPa": 175, "bulk_modulus_bounds_GPa": [175, 176], "shear_modulus_bounds_GPa": [98.9, 99.0], "universal_anisotropy_index": 0.01, "bulk_over_shear_modulus": 1.77, "young_moduli_along_x_y_z_GPa": [251, 251, 235], "linear_compressibilities_along_x_y_z_per_TPa": [1.77, 1.77, 2.17], "longitudinal_sound_speed_km_per_s": 7.34, "transverse_sound_speed_km_per_s": 4.16, "mean_sound_speed_km_per_s": 4.63, "debye_temperature_K": 618, "minimum_lattice_thermal_conductivity_W_per_m_K": 1.7}, "ground_state": {"method": "r²SCAN", "program": "dft", "energy_above_hull_meV_per_atom": 6, "magnetic_order": "none"}, "run_times": {"this_property": ["r²SCAN relaxation in a fixed cell for the elastic constants, 4 runs (10 atoms, 196 k-points, 5 steps): 12 to 41 s each on 16 vCPUs (AMD EPYC), summing to 84 s."]}}